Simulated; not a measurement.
{"film": "amorphous SnO₂", "defect": "one added H", "series": "Added H atoms in amorphous SnO₂, from site to site", "method": "Plane-wave PAW DFT in our DFT code, at the one k-point (¼, ¼, ¼) and at the film's own fixed lattice. r²SCAN found the structures, with the middle of a smooth cutoff at 330 eV in the searches and then at 540 eV. HSE06, DD-PBE0 and HISS are single points at those structures, at 510 eV. DD-PBE0 has 1/ε∞ = 0.259 of exact exchange, by the film's calculated ε∞, and HISS is a double range-separated hybrid. An even number of electrons was relaxed without spin, and then tested for a lower magnetic state in r²SCAN, but in the hybrids only at saddles with a narrow gap. \"HSE06, relaxed\" is no single point, but has each structure converged again in HSE06. At each charge DFT relaxed starting structures about the site, and for a full shell that stayed there a learned potential proposed more. The lowest form at the site was taken, which needn't be the lowest in the cell. Where hops were searched, it then settled, step by step, into any lower minimum that it reaches with its electrons kept, either over less than 0.2 eV or, if that minimum is no hop away, by a way no higher than its lowest hop. Values are for the settled form unless they say otherwise. H was searched throughout one sphere, of radius 3.5 Å about an O, so its forms lie at different places. At +1 it's a hydroxyl. At −1 it was searched as H⁻ on metal, and separately as a hydroxyl beside two electrons that metals trap within 4.2 Å of the H, and a level takes the lower of those in each method unless it says otherwise. That second search mostly began by drawing two metals together as the O between them made way, or by making room for a lone pair on any Sn, Sb or Ge. It had no learned potential, hops or settling, so how fast its form arises is unknown, and charge 0 wasn't started from it. A formation energy has the Fermi level at the conduction edge, counts O from ½O₂ and H from ½H₂ at rest, and has Kumagai and Oba's correction for a charge's images. A level (q/q′) is the Fermi level at which those charges tie. Levels are counted from the same method's conduction edge in the perfect cell, with its atoms at rest, so a negative one is in the gap and a positive one in the band. That edge is at Γ, from a 2×2×2 mesh. Electrons that spread over more than a quarter of the atoms are the band's, and give no value. Atoms' shares and charges, lengths and harmonic wavenumbers are r²SCAN's. A free energy adds the ideal gas and three modes for each atom that comes or goes, and no other change in the film's vibrations or edges. To see whether the glass itself had relaxed, each full shell's form was undone, with any missing O put back in the best of up to 25 holes. A form one hop away wasn't, and may include such a gain. It's the end of one of the lowest few hops, and others may end lower. A metal counts as bonded to O and to H within 2.6 and 2.35 Å for Sn. A bond to O is broken or made if it passes that by 0.15 Å on both sides. Coordinates are in Å from the O, the vacant site, the H or the middle of two H.", "film's_making": "The film is modelled by 6 cubic and periodic cells of 156 atoms, with no surface and no hydrogen of their own. They're fully oxidised (Sn at +4), so no cation dopes them, and they have no carriers. A learned potential cooled each from a melt, at 30 K/ps from 1,900 to 700 K, at no pressure. r²SCAN relaxed the cells to zero pressure, though a cube keeps a shear stress, mostly of 1 to 2 GPa, and aged them: it put a vacancy (neutral, and +2) or a proton at each O, or a hydride beside each metal atom, relaxed, undid that and relaxed again, and kept forms that were over 0.04 eV lower with no O–O or metal–metal bond. A wider search can still find lower ones. A sputtered or ALD film isn't made so, and its structure may differ.", "known_errors": "A random sample of defects was repeated, across some tens of amorphous oxides of In or Sn with various other cations. At the same structures, 34 r²SCAN levels differed in VASP by 0.03 eV, and 70 formation energies by 0.05 (root mean squares; 2 and 4% of the gap). From each method's conduction edge, 136 levels lay on average 0.53 eV higher in r²SCAN than in the RPA with G₀W₀'s edge, and 0.38 higher in HSE06 (20 and 14% of G₀W₀'s gap). DD-PBE0's and HISS's differed from the RPA's by 2 and 4% of it (root mean squares), though their gaps are 19 and 23% wider. None of those was a one-electron level, or that of a hydroxyl's own search. At 16 sites in ten oxides with other cations than In, Ga and Zn, about 50% more starts were added to r²SCAN's search for a hydroxyl at −1. Fourteen kept their energy within 0.05 eV. One came out 0.09 eV higher, and one 0.74 lower, which lowers its level by about a third of r²SCAN's gap. The following tests are of the same methods in amorphous In–Ga–Zn oxides. At 34 sites r²SCAN's search was repeated with twice the effort and another seed. Of their 60 forms, 49 kept their energy within 0.05 eV. Seven came out lower, by up to 0.4 eV (about 30% of r²SCAN's gap), and four higher, by up to 0.75. Forms in five compositions were relaxed again in cells eight times as large, in r²SCAN at the lower cutoff and with no new search. Some bare vacancies then gave their electrons to the band, and fell by 0.4 to 1.5 eV (30% of r²SCAN's gap or more), so the small cell can hold forms that a film wouldn't. They were all three neutral ones whose filled level lay within 0.3 eV of the conduction edge, three of 13 from there to 0.7, and seven of nine at +1 within 0.6, but none of 13 deeper forms. With electrons kept at the defect, 39 levels moved by 0.05 eV (root mean square; 4% of that gap), and 81 formation energies by 0.06, but 20 others, in which more than five atoms move over 0.5 Å, by 0.18 (15%). Those tests were made before the hydroxyl was searched at −1. With about twice the starts its energy stayed within 0.05 eV at 17 of 24 sites, fell at six, by up to 0.3 eV (about 25% of r²SCAN's gap), and rose at one, by 0.4. A site then also starts from the whole cell's other minima, which lowered about one in eight, by a median of 0.3 eV and up to 1.2. Others may be missed by as much. In cells eight times as large, 20 forms with two electrons trapped beside one H were relaxed again too. Five of the nine whose filled level lay over r²SCAN's conduction edge or within 0.3 eV of it gave them to the band, but none of 11 deeper ones. With their electrons kept, their levels moved by 0.05 eV (root mean square; 3% of r²SCAN's gap). With the hydroxyl, 13 r²SCAN levels differed in VASP by 0.02 eV (2% of the gap), and 11 lay on average 0.57 eV over the RPA's, HSE06's 0.36 over, DD-PBE0's 0.04 under and HISS's 0.06 over (19, 12, 1 and 2% of G₀W₀'s gap). The correction for images puts its whole charge at the H, which by a model of two point charges lowers its level by about 0.02 eV.", "lab_check": "Nothing that this method gives for defects in this film has been checked against measurements. Against six measured amorphous oxides with Sn or Mg, HSE06's gaps were on average 31% too narrow, and HISS's and DD-PBE0's 12 and 15% off (root mean squares). What follows is of the same method in oxides of In, Ga and Zn alone. We found no measured thermodynamic level or formation energy of this defect in an amorphous film, so those and their trends with composition are unchecked. r²SCAN and HSE06 make H a shallow donor in crystalline ZnO, In₂O₃ and β-Ga₂O₃, as H or muonium is observed to be, while DD-PBE0 and HISS put its (+1/−1) level 0.3 eV under β-Ga₂O₃'s conduction edge. In dense amorphous InGaZnO₄ each method makes the lowest H⁺ stabler than the lowest H⁻ up to the conduction edge, in all eight cells, and in HSE06 no neutral atom was stable at any of 58 sites, as measured carriers and muons imply. A hydroxyl beside two trapped electrons, which was searched after that check, is stabler than the cell's lowest H⁺ at the edge in one of them in DD-PBE0 and HISS, and in none in r²SCAN or HSE06. With no bar set, H⁻'s filled level there (at the 50 or so sites where it stood out from the valence band) was on average 27% shallower in HSE06 than a measured state that grows with H but may be OH's, and 3 to 6% deeper in HISS and DD-PBE0. Five of hydrogen's harmonic wavenumbers in crystalline ZnO and In₂O₃ were 5.3% from measured ones in r²SCAN (root mean square, with the stretches' anharmonicity taken out), which just misses our bar of 5%. HSE06's gap of amorphous InGaZnO₄ is 21% under measured ones, and DD-PBE0's and HISS's are 8 to 9% over.", "cell": {"atoms": "Sn52 O104", "side_Å": 12.62, "film's_density_g/cm³": 6.41}, "site": "cell 4, site 80, an O that was chosen at random, apart from its cell's others", "cell's_gap_eV": {"r²SCAN": 1.07, "HSE06": 2.07, "DD-PBE0": 2.85, "HISS": 3.06, "HSE06, relaxed": 2.15}, "calculated_static_permittivity_in_the_correction": 13.4, "charges": [{"charge": "+1", "starting_structures": "59, of which 14 went to another place or bonding", "hydrogen_is": "a hydroxyl", "hydrogen": [{"nearest_O_Å": 0.991, "next_O_Å": 1.69, "between_those_O_Å": 2.67, "nearest_O's_metals": "Sn at 2.09 Å (6 O), Sn at 2.25 Å (6 O)", "Bader_charge_e": 0.64}], "from_the_chosen_site_Å": 5.68, "film's_change": {"furthest_move": "O by 0.26 Å"}, "atoms_within_3.5_Å_xyz": "H 0.00 0.00 0.00; O -0.67 0.40 0.61; O 0.97 -0.80 -1.13; Sn -2.48 -0.63 0.44; O -1.66 -1.76 -1.03; Sn -0.48 -0.10 2.80; O -1.30 0.61 -2.48; O 1.42 1.83 -1.71; O -1.32 -1.72 1.94; Sn -0.55 -1.29 -2.64; Sn 1.99 -2.52 -0.79; Sn 2.34 0.09 -2.35; O -0.37 1.95 2.72; O 1.25 -3.00 1.11", "H's_wavenumbers_cm⁻¹": [3214, 1118, 885], "formation_energy_eV": {"r²SCAN": -2.02, "HSE06": -1.96, "DD-PBE0": -1.63, "HISS": -1.72, "HSE06, relaxed": -1.88}, "of_which_the_images'_correction_in_r²SCAN_eV": 0.12, "to_add_for_a_free_energy_eV": {"for its H, against 0.05 bar of H₂": {"100 °C": 0.44, "250 °C": 0.57}}}, {"charge": "0", "searched_without": "any start from the hydroxyl beside trapped electrons, which with one electron may be a form too, and the lowest", "starting_structures": "2, of which 2 gave electrons to the conduction band", "no_form": "r²SCAN found none here, and the hybrids weren't tried."}, {"charge": "−1", "searched_as": "H⁻ on metal", "starting_structures": "45, of which 20 gave electrons to the conduction band and 3 went to another place or bonding", "hydrogen_is": "H on metal", "hydrogen": [{"nearest_O_Å": 2.125, "its_metals": "Sn at 1.72 Å (5 O)", "Bader_charge_e": -0.32}], "from_the_chosen_site_Å": 3.15, "film's_change": {"furthest_move": "O by 0.29 Å"}, "atoms_within_3.5_Å_xyz": "H 0.00 0.00 0.00; Sn -1.62 -0.29 -0.50; O 1.58 -1.01 -0.99; O -1.60 -1.73 0.96; O -1.25 1.09 -2.01; O -2.22 1.26 0.82; O 0.38 1.85 2.00; Sn 2.48 0.72 -1.20; Sn 0.14 -2.14 2.11; O -1.34 -1.55 -2.34; O 1.80 -1.07 2.41; O 2.20 2.35 -0.30; Sn -0.23 -0.13 -3.38; O 1.46 1.02 -2.92; O 0.97 -3.28 0.59", "H's_wavenumbers_cm⁻¹": [1849, 748, 620], "highest_filled_Kohn–Sham_level_with_over_8%_on_H,_where_near_or_over_the_valence_edge_eV": {"r²SCAN": -0.58, "HSE06": -1.33, "DD-PBE0": -2.09, "HISS": -2.08, "HSE06, relaxed": -1.42}, "formation_energy_eV": {"r²SCAN": 1.72, "HSE06": 1.56, "DD-PBE0": 1.21, "HISS": 1.1, "HSE06, relaxed": 1.51}, "of_which_the_images'_correction_in_r²SCAN_eV": 0.1, "to_add_for_a_free_energy_eV": {"for its H, against 0.05 bar of H₂": {"100 °C": 0.31, "250 °C": 0.43}}}, {"charge": "−1", "searched_as": "a hydroxyl beside two trapped electrons", "starting_structures": "121, of which 74 gave electrons to the conduction band, 8 trapped their charge elsewhere in the film and 14 went to another place or bonding", "hydrogen_is": "a hydroxyl", "hydrogen": [{"nearest_O_Å": 1.113, "next_O_Å": 1.24, "between_those_O_Å": 2.35, "nearest_O's_metals": "Sn at 2.08 Å (6 O), Sn at 2.09 Å (4 O)", "Bader_charge_e": 0.63}], "trapped_electrons": {"in_a_bond_or_lone_pair_whose_level_is_mixed_with_r²SCAN's_highest_valence_state,_or_lies_under_it": "Sn with 4 O (and gains 0.81 e), Sn with 5 O (and gains 0.39 e)", "closest_of_those_metals": "Sn–Sn at 3.00 Å, against 3.71 in the perfect film"}, "from_the_chosen_site_Å": 3.26, "film's_change": {"furthest_move": "O by 3.54 Å", "move_over_0.5_Å": "4 O and 1 Sn", "bonds_broken": "5 Sn–O", "bonds_made": "3 Sn–O"}, "atoms_within_3.5_Å_xyz": "H 0.00 0.00 0.00; O 0.85 -0.16 -0.70; O -0.95 0.31 0.74; Sn 1.46 1.83 -0.73; O -0.22 -2.47 0.63; Sn 1.25 -2.21 -0.67; Sn -1.07 -1.19 2.11; Sn -2.75 0.33 -0.23; O 0.43 1.79 -2.51; O -2.31 -0.83 -1.97; O 0.80 -1.28 2.77; O 2.68 -1.69 0.80; O -2.25 1.77 -1.64; O 3.14 1.06 0.26; Sn -1.22 0.60 -3.05; O -3.00 -1.03 1.23; O -0.58 2.48 2.28", "H's_wavenumbers_cm⁻¹": [1549, 1271, 1183], "trapped_electrons'_Kohn–Sham_level_eV": {"HSE06": -1.7, "DD-PBE0": -2.44, "HISS": -2.38, "HSE06, relaxed": -1.79}, "formation_energy_eV": {"r²SCAN": 0.14, "HSE06": -0.07, "DD-PBE0": -0.41, "HISS": -0.46, "HSE06, relaxed": -0.11}, "of_which_the_images'_correction_in_r²SCAN_eV": 0.09, "to_add_for_a_free_energy_eV": {"for its H, against 0.05 bar of H₂": {"100 °C": 0.37}}, "relaxed_at_+1,_in_r²SCAN_at_the_lower_cutoff": {"over_the_form_given_at_+1_eV": 3.21, "film's_furthest_atom_from_its_first_place_Å": 3.56}}], "level_(+1/−1)_from_the_conduction_edge_eV": {"r²SCAN": 1.08, "HSE06": 0.94, "DD-PBE0": 0.61, "HISS": 0.63, "HSE06, relaxed": 0.88}, "that_level_with_each_form_at_−1_eV": {"searched as H⁻ on metal": {"r²SCAN": 1.87, "HSE06": 1.76, "DD-PBE0": 1.42, "HISS": 1.41, "HSE06, relaxed": 1.69}, "searched as a hydroxyl beside two trapped electrons": {"r²SCAN": 1.08, "HSE06": 0.94, "DD-PBE0": 0.61, "HISS": 0.63, "HSE06, relaxed": 0.88}}, "stable_charge_at_the_conduction_edge,_before_any_hop": {"r²SCAN": "+1", "HSE06": "+1", "DD-PBE0": "+1", "HISS": "+1", "HSE06, relaxed": "+1"}, "those_methods_agree_on_it": true, "notes": ["At charge +1, it settled outside the places or the bonding that were searched, and the values are for where it went.", "In the first form at −1, r²SCAN's search found a way under 0.2 eV high on which it gives electrons to the conduction band.", "In the second form at −1, the film doesn't go back once the defect is undone, but in r²SCAN stays 2.13 eV over where it began."], "note_on_the_runs": "A run of rough relaxations has up to four, with the time of all and the steps of the longest.", "run_times": ["rough r²SCAN relaxations of a search, in our DFT code, 67 runs (156 to 157 atoms): 67 to 3,353 s each on 4 vCPUs (AMD EPYC, AMD EPYC 9755, Intel Xeon).", "relaxations with a learned potential, and not DFT, 2 runs (157 atoms): 4 to 5 s each on one shared H100.", "r²SCAN relaxation and single point, in our DFT code, 5 runs (156 to 157 atoms): 191 to 261 s each on 8 vCPUs (AMD EPYC, AMD EPYC 9755).", "single points in HSE06, DD-PBE0, HISS, with the search for lower states, in our DFT code, 4 runs (156 to 157 atoms): 34 to 48 s each on one H100.", "HSE06 relaxation and single point, in our DFT code, 4 runs (156 to 157 atoms): 19 to 31 s each on one H100.", "r²SCAN force constants by finite differences, in our DFT code, 3 runs (157 atoms): 187 to 562 s each on 8 vCPUs (AMD EPYC 9755).", "the molecule H₂ in each method, in our DFT code (2 atoms): 61 s on one H200.", "single points in r²SCAN, HSE06, DD-PBE0, HISS, with the search for lower states, in our DFT code (156 atoms): 102 s on one H100.", "single points in HSE06, with the search for lower states, in our DFT code (156 atoms): 34 s on one H100."]}